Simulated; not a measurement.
{"formula": "HfSnO4", "space_group": "I-4m2", "property": "electronic permittivity and Born charges", "method": {"name": "HSE06 perturbation theory, with the ions held, on the structure from r²SCAN", "program": "dft", "known_error": "In our tests of HSE06 on 19 crystals without moments, the electronic permittivity was typically 2% from the measured one, and at worst 35% too low."}, "notes": ["The indices and the reflectance, at normal incidence, hold well below the gap and above the vibrations, and the polarisability is by Clausius and Mossotti's relation. A single permittivity is a mean over directions, and the single index and the reflectance follow from the mean electronic permittivity. The principal indices are listed lowest first, and the birefringence is their spread.", "Tensors have x along a and y in the plane of a and b, and a Born tensor is that of the atom at its site's listed position, with a row for each direction of the field. An element's sites are numbered in the structure's order.", "The structure's stability wasn't tested in HSE06.", "The values leave out spin–orbit coupling.", "The remaining notes are on the crystal's structure and ground state.", "The gap in r²SCAN is typically 20 to 30% too narrow, by our tests."], "structure": {"cell": {"a": 3.962, "c": 10.615}, "sites": [["Hf", "2a", 0, 0, 0], ["Sn", "2c", 0, 0.5, 0.25], ["O", "4e", 0, 0, 0.202], ["O", "4f", 0, 0.5, 0.0521]], "relaxed_in": "r²SCAN", "starting_structure": "a calculated one from the Alexandria database"}, "values": {"electronic_permittivity": 3.61, "refractive_index": 1.9, "principal_refractive_indices": [1.896, 1.896, 1.91], "birefringence": 0.014, "reflectance_below_the_gap": 0.096, "electronic_polarisability_Å3_per_formula_unit": 9.26, "electronic_permittivity_tensor": [[3.6, 0, 0], [0, 3.6, 0], [0, 0, 3.65]], "born_charges_e": [{"site": "Hf", "mean": 4.96, "tensor": [[5.0, 0, 0], [0, 5.0, 0], [0, 0, 4.89]]}, {"site": "Sn", "mean": 4.19, "tensor": [[4.18, 0, 0], [0, 4.18, 0], [0, 0, 4.22]]}, {"site": "O1", "mean": -2.19, "tensor": [[-1.21, 0, 0], [0, -2.87, 0], [0, 0, -2.48]]}, {"site": "O2", "mean": -2.39, "tensor": [[-1.08, 0, 0], [0, -4.01, 0], [0, 0, -2.08]]}]}, "ground_state": {"method": "r²SCAN", "program": "dft", "energy_above_hull_meV_per_atom": 75, "magnetic_order": "none"}, "notes_on_the_results": {"notes": ["The remaining notes are on the crystal's structure and ground state.", "Another structure of this formula, one from Alexandria in space group I4_1md, lies 26 meV per atom below the crystal."]}, "run_times": {"this_property": ["HSE06 single point (6 atoms, 32 k-points): 6 s on 16 vCPUs (AMD EPYC).", "HSE06 DFPT permittivity and Born charges with their ground state (6 atoms, 32 k-points, further k-points of its own for the field's response): 23 s on 16 vCPUs (AMD EPYC).", "Together these used 7.7 vCPU-minutes."]}}